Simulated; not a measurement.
{"series": "On the (111) face of a fluorite difluoride, HCl hands one Cl to a metal atom, and leaves with one of the surface's halogen atoms", "what_changes": "the compound", "about": "These values are gathered from the members' own records, and the series may have further members that aren't given here. A pair of members is compared in the methods that have both. The methods disagree on it if two put it in opposite orders, each by more than any stated margin, and it's otherwise too close to tell if one is within that margin. Signs are counted likewise. A percentage is null where the mean size is within the margin. Agreement between methods doesn't show that they're right.", "quantities": [{"quantity": "the largest rise on the whole way from the reactants to the products, any desorption included, in eV", "methods_and_checks": ["A model of a step in thermal atomic layer etching. Materials and reagents are varied systematically, so this pair needn't be a known or workable etch. A star marks what is bound to the surface. Each gas is the one written molecule, though some would condense or form dimers, as those of Al and Ga do strongly. Plane-wave PAW DFT on slabs in the DFT code, with no zero-point terms. A learned potential proposed the structures, r²SCAN+rVV10 converged them, and any other method is a single point on those. This sort missed our check against the temperatures at which chlorosilanes begin to exchange Cl for F on fluoride powders, which tests only an order. Over 14 cases, the path's highest point over the free reagent in r²SCAN+rVV10 put 16 of 22 like pairs (73%) in the measured order, where the mark was 75% and chance gives 50%. No other reagent or sort of surface was tested. Si(CH₃)₄, which doesn't react, lay above SiCl₄ on 5 of the 5 fluorides that have both values, where the mark was 5 of 6. No single step's measured barrier was found. RPBE has no dispersion term, so can put a state that dispersion binds, as it does a large adsorbed molecule, far too high. The methods' agreement is therefore also counted without it. A search with twice the effort and another seed led DFT to a highest saddle or a product over 0.1 eV lower in 8 of 28 repeated cases (by up to 1.19 eV), and to another sort of outcome in 3. On bare oxides alone, it found a lower one in 4 of 7. "], "members": [{"member": "CaF₂", "note": "F* + HCl → Cl* + HF. H goes to a bridging F of the same Ca atom. The H–F bond is already made at the path's start, and its forming may have a barrier. In r²SCAN+rVV10 this path's own products lie 0.2 eV above the saddle. In r²SCAN+rVV10 it is the leaving molecule's desorption (with any later settling of the surface), after the exchange, from the most strongly bound state that a separate search found, into which no path was calculated. Along the path alone it's 0.46 eV.", "r²SCAN+rVV10": 0.74, "HSE06-D3(BJ)": 0.68, "rev-vdW-DF2": 0.64, "RPBE": 0.34, "ωB97M-V": 0.6}, {"member": "PbF₂", "note": "F* + HCl → Cl* + HF. H goes to a bridging F of the same Pb atom. With a first anionic ligand this site rebuilds locally, which in three cases gained only 0.1 to 0.2 eV in r²SCAN+rVV10. The other methods probably differ mostly over that, and not over the exchange. The vacancy rebuilds likewise. It's on the prepared surface, which can rebuild to a lower form. No saddle was found on its path. Its own record lists a doubt. Its path starts with one bond already parted, for which no saddle was located.", "r²SCAN+rVV10": 0.72, "HSE06-D3(BJ)": 0.64, "rev-vdW-DF2": 0.65, "RPBE": 0.83, "ωB97M-V": 0.66}], "agreement": {"margin": 0.03, "all methods but RPBE": {"on_each_member's_sign": {"agree": 2, "disagree": 0}, "on_each_pair's_order": {"agree": 0, "disagree": 1}}, "all methods": {"on_each_member's_sign": {"agree": 2, "disagree": 0}, "on_each_pair's_order": {"agree": 0, "disagree": 1}}, "HSE06-D3(BJ) against r²SCAN+rVV10": {"on_each_member's_sign": {"agree": 2, "disagree": 0}, "on_each_pair's_order": {"agree": 0, "disagree": 0, "too_close_to_tell": 1}, "mean_difference": -0.07, "mean_absolute_difference_as_percent_of_the_mean_size": 9.6, "mean_absolute_difference_in_changes_between_members_as_percent_of_their_mean_size": null}, "rev-vdW-DF2 against r²SCAN+rVV10": {"on_each_member's_sign": {"agree": 2, "disagree": 0}, "on_each_pair's_order": {"agree": 0, "disagree": 0, "too_close_to_tell": 1}, "mean_difference": -0.085, "mean_absolute_difference_as_percent_of_the_mean_size": 11.6, "mean_absolute_difference_in_changes_between_members_as_percent_of_their_mean_size": null}, "ωB97M-V against r²SCAN+rVV10": {"on_each_member's_sign": {"agree": 2, "disagree": 0}, "on_each_pair's_order": {"agree": 0, "disagree": 0, "too_close_to_tell": 1}, "mean_difference": -0.1, "mean_absolute_difference_as_percent_of_the_mean_size": 13.7, "mean_absolute_difference_in_changes_between_members_as_percent_of_their_mean_size": null}, "RPBE against r²SCAN+rVV10": {"on_each_member's_sign": {"agree": 2, "disagree": 0}, "on_each_pair's_order": {"agree": 0, "disagree": 0, "too_close_to_tell": 1}, "mean_difference": -0.145, "mean_absolute_difference_as_percent_of_the_mean_size": 34.9, "mean_absolute_difference_in_changes_between_members_as_percent_of_their_mean_size": null}}}, {"quantity": "the reaction energy, in eV", "methods_and_checks": ["A model of a step in thermal atomic layer etching. Materials and reagents are varied systematically, so this pair needn't be a known or workable etch. A star marks what is bound to the surface. Each gas is the one written molecule, though some would condense or form dimers, as those of Al and Ga do strongly. Plane-wave PAW DFT on slabs in the DFT code, with no zero-point terms. A learned potential proposed the structures, r²SCAN+rVV10 converged them, and any other method is a single point on those. This sort missed our check against the temperatures at which chlorosilanes begin to exchange Cl for F on fluoride powders, which tests only an order. Over 14 cases, the path's highest point over the free reagent in r²SCAN+rVV10 put 16 of 22 like pairs (73%) in the measured order, where the mark was 75% and chance gives 50%. No other reagent or sort of surface was tested. Si(CH₃)₄, which doesn't react, lay above SiCl₄ on 5 of the 5 fluorides that have both values, where the mark was 5 of 6. No single step's measured barrier was found. RPBE has no dispersion term, so can put a state that dispersion binds, as it does a large adsorbed molecule, far too high. The methods' agreement is therefore also counted without it. A search with twice the effort and another seed led DFT to a highest saddle or a product over 0.1 eV lower in 8 of 28 repeated cases (by up to 1.19 eV), and to another sort of outcome in 3. On bare oxides alone, it found a lower one in 4 of 7. "], "members": [{"member": "CaF₂", "note": "F* + HCl → Cl* + HF.", "r²SCAN+rVV10": -0.19, "HSE06-D3(BJ)": -0.33, "rev-vdW-DF2": -0.11, "RPBE": 0.01, "ωB97M-V": -0.2}, {"member": "PbF₂", "note": "F* + HCl → Cl* + HF. With a first anionic ligand this site rebuilds locally, which in three cases gained only 0.1 to 0.2 eV in r²SCAN+rVV10. The other methods probably differ mostly over that, and not over the exchange. The vacancy rebuilds likewise. It's on the prepared surface, which can rebuild to a lower form. Its own record lists a doubt.", "r²SCAN+rVV10": -0.48, "HSE06-D3(BJ)": -0.26, "rev-vdW-DF2": 0.12, "RPBE": 0.83, "ωB97M-V": -0.44}], "agreement": {"margin": 0.03, "all methods but RPBE": {"on_each_member's_sign": {"agree": 1, "disagree": 1}, "on_each_pair's_order": {"agree": 0, "disagree": 1}}, "all methods": {"on_each_member's_sign": {"agree": 0, "disagree": 1, "too_close_to_tell": 1}, "on_each_pair's_order": {"agree": 0, "disagree": 1}}, "HSE06-D3(BJ) against r²SCAN+rVV10": {"on_each_member's_sign": {"agree": 2, "disagree": 0}, "on_each_pair's_order": {"agree": 0, "disagree": 1}, "mean_difference": 0.04, "mean_absolute_difference_as_percent_of_the_mean_size": 53.7, "mean_absolute_difference_in_changes_between_members_as_percent_of_their_mean_size": 124.1}, "rev-vdW-DF2 against r²SCAN+rVV10": {"on_each_member's_sign": {"agree": 1, "disagree": 1}, "on_each_pair's_order": {"agree": 0, "disagree": 1}, "mean_difference": 0.34, "mean_absolute_difference_as_percent_of_the_mean_size": 101.5, "mean_absolute_difference_in_changes_between_members_as_percent_of_their_mean_size": 179.3}, "ωB97M-V against r²SCAN+rVV10": {"on_each_member's_sign": {"agree": 2, "disagree": 0}, "on_each_pair's_order": {"agree": 1, "disagree": 0}, "mean_difference": 0.015, "mean_absolute_difference_as_percent_of_the_mean_size": 7.5, "mean_absolute_difference_in_changes_between_members_as_percent_of_their_mean_size": 17.2}, "RPBE against r²SCAN+rVV10": {"on_each_member's_sign": {"agree": 0, "disagree": 1, "too_close_to_tell": 1}, "on_each_pair's_order": {"agree": 0, "disagree": 1}, "mean_difference": 0.755, "mean_absolute_difference_as_percent_of_the_mean_size": 225.4, "mean_absolute_difference_in_changes_between_members_as_percent_of_their_mean_size": 382.8}}}]}